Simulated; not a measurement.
{"formula": "MgRhZn", "space_group": "Amm2", "property": "optical response and colour of a metal", "method": {"name": "r²SCAN", "program": "dft", "known_error": "In our tests on 21 metals, its reflectance near 633 nm missed the measured one by 4 percentage points in the median, but by 19 to 28 in copper, TiN and AuAl₂, and in an earlier test by 38 in VN."}, "notes": ["The spectrum is that of independent particles, without local fields or spin–orbit coupling. The free electrons' damping isn't calculated, but taken as 0.1 eV. The transitions between bands are smeared by 0.1 eV, and their lifetimes, which would smooth peaks and dips, are left out.", "A reflectance is a flat surface's at normal incidence, and the colour is that of its mirror reflection in daylight. They and ε are means over polarisations. The film is free-standing and has that mean ε, and the sunlight is AM1.5G. The sphere is far smaller than the wavelength, and a value for a range is a mean over photon energy.", "The lowest plasmon is taken as the first energy at which ε₁ rises through zero with an ε₂ under 2, or under 5 if that zero is sharp. The strongest peak of energy loss can lie far higher. Over 8 eV ε₁ often grazes zero, so the plasmon can be many eV wide, and another zero could have counted. Its energy hasn't been tested against measurement."], "caution": "The crystal's structure or ground state is in some doubt; see the notes after the results.", "values": {"unscreened_plasma_energy_of_free_electrons_eV": 4.88, "least_unscreened_plasma_energy_over_polarisations_eV": 3.95, "polarisation_of_plasmon_and_onset": "along a", "lowest_plasmon_eV": 14.64, "interband_onset_eV": null, "reflectance_percent": {"450 nm": 50, "550 nm": 56, "633 nm": 59, "650 nm": 59}, "permittivity_at_633_nm": {"ε1": -5.1, "ε2": 18}, "interband_ε2": {"0.5 eV": 35, "0.75 eV": 22, "1 eV": 30, "1.25 eV": 29, "1.5 eV": 27, "2 eV": 17, "3 eV": 9.9, "5 eV": 6.9}, "plasmonic_quality_−ε1/ε2_at_633_nm": 0.28, "colour_CIELAB": {"L*": 79, "a*": 1, "b*": 6, "C*": 6}, "sunlight_absorbed_by_an_opaque_piece_percent": 41, "daylight_through_a_10_nm_film_percent": 29, "width_of_hyperbolic_range_eV": 0.0, "absorption_of_a_small_sphere_in_water_um2_per_um3": {"400 to 700 nm": 20, "700 to 1350 nm": 4.8}, "mean_interband_ε2_from_800_to_2500_nm": 28}, "structure": {"cell": {"a": 4.248, "b": 3.113, "c": 13.239}, "sites": [["Mg", "2a", 0, 0, 0], ["Mg", "2a", 0, 0, 0.318], ["Rh", "2a", 0, 0, 0.6577], ["Rh", "2b", 0.5, 0, 0.8599], ["Zn", "2b", 0.5, 0, 0.1892], ["Zn", "2b", 0.5, 0, 0.5236]], "relaxed_in": "r²SCAN", "starting_structure": "a calculated one from the Alexandria database"}, "ground_state": {"method": "r²SCAN", "program": "dft", "energy_above_hull_meV_per_atom": 17, "magnetic_order": "none"}, "notes_on_the_results": {"notes": ["The free electrons' plasma energy is 4.88 eV (6.1 along a, 4.0 along b and 4.4 along c). The plasmon is given for light polarised along a, where the crystal conducts best. With the transitions between bands, the lowest plasmon lies at 14.64 eV, where that polarisation's ε₁ rises through zero and ε₂, with the free electrons' part, is 1.2.", "Up to 8 eV, the mean ε₂ of the transitions between bands has local peaks of 35 at 0.5 eV and 29 at 1.2 eV. For light polarised along a, the ε₂ of the transitions between bands is already over 1 at 0.3 eV, the lowest energy that is looked at, so no onset is given. A clear window, in which it stays under 1 just above the plasmon, is looked for only where the plasmon lies under 5 eV.", "At 633 nm, by axis, ε is −9.4 + 16i along a, 1.6 + 17i along b and −7.4 + 21i along c. Depending on the polarisation, it reflects 64% along a, 49% along b and 62% along c, a contrast of 15 points.", "The absorption of a small sphere of it in water has no strong, clear peak between 0.5 and 5 eV, but rises to 79 μm² per μm³ by 5 eV. The sphere's plasmon needs ε₁ near −3.5 and a small ε₂.", "From 0.74 eV to 4.53 eV, ε₁ is negative for one polarisation and positive for another. But to count as hyperbolic it has to be larger in size than ε₂ in both, and no such range is 0.05 eV wide. Within that stretch it comes nearest at 0.84 eV, where ε is −14 + 28i along a, 8.9 + 17i along b and −13 + 38i along c.", "The remaining notes are on the crystal's structure and ground state.", "Another structure of this formula, one built by analogy with a form of MgCoZn, in space group Imma, lies 9 meV per atom below the crystal."]}, "run_times": {"this_property": ["r²SCAN single point with independent-particle optics (6 atoms, 750 k-points, 78 bands, k·p interpolation between the k-points): 86 s on 4 vCPUs (Intel Xeon)."]}}